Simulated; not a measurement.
{"formula": "CaTi2O4", "space_group": "Cmcm", "property": "orbital make-up of the electronic states", "method": {"name": "r²SCAN+U (U = 1.4 eV on Ti), with Löwdin's projections of the states", "program": "our DFT code", "known_error": "In our tests on eleven compounds of Cr to Ni, VASP's U, which acts on other orbitals than our DFT code's, gave the d states 1 to 9 points more of the valence edge, in one made the lowest empty state another band's, and moved the d states' centre up by up to 0.4 eV and the anion's p down by up to 0.6 in the five where those were compared, while another choice of orbitals often changes a share by 10 to 60% of itself."}, "notes": ["Our DFT code projects the states on free atoms' orbitals, made orthogonal by Löwdin's method, and our own script averages over energy, so counts and shares are approximate.", "A shell's centre is the mean energy of the middle 80% of its filled states, over all its element's atoms, and its marks are the means around their 10% and 90% points. Its count includes its share of the bonds, so a formally empty shell has one too.", "What a shell has below the lowest energy that is counted, as in the 2s bands of N, O and F, is left out, so its count can be short.", "Energies are from the valence-band top, and states are counted down to −12 eV. A shell may have gaps between its marks, so its centre is a mean and needn't be a level. Weight in a distant band can pull a mark far out, and the centre too.", "The U lowers the filled states of the shell that it acts on and raises the empty ones, so these figures depend on its size.", "The shares of the highest filled and the lowest empty state are means over any states that are degenerate with them. Those within 0.3 eV can differ, since a flatter band nearby can outweigh that state.", "The rest of the states lies in shells that aren't named, such as most elements' outer s, or in no orbital, as between the atoms. Most metals' empty p shells aren't projected on, so their neighbours' counts and shares take in part of that weight.", "The empty d shell of Ca is projected on for the shares, and not for the counts.", "The d shell of Ca is wide enough to take in part of the neighbours' states, so its weight in the filled states can be too high.", "The remaining notes are on the crystal's structure and ground state.", "r²SCAN+U can choose the wrong magnetic order, or give one to a crystal that really has none.", "A U can give moments to a compound with one d electron that really has none, as it does the metal SrVO₃, and VO₂, whose ions really pair."], "caution": "The crystal's structure or ground state is in some doubt; see the notes after the results.", "structure": {"cell": {"a": 3.094, "b": 10.024, "c": 9.987}, "sites": [["Ca", "4c", 0, 0.1142, 0.25], ["Ti", "8f", 0, 0.368, 0.0678], ["O", "4a", 0, 0, 0], ["O", "4c", 0, 0.4408, 0.25], ["O", "8f", 0, 0.2722, 0.6072]], "relaxed_in": "r²SCAN+U (U = 1.4 eV on Ti)", "starting_structure": "a measured one from the Crystallography Open Database"}, "values": {"filled_shells": {"Ti 3d": {"electrons_per_atom": 2.2, "centre_eV": -3.55, "lower_mark_eV": -6.4, "upper_mark_eV": -0.1}, "O 2p": {"electrons_per_atom": 5.1, "centre_eV": -4.91, "lower_mark_eV": -6.4, "upper_mark_eV": -3.6}}, "shares_within_0.3_eV_of_the_valence_band_top_percent": {"Ti 3d": 83, "O 2p": 14, "Ca 3d": 1, "the rest": 1}, "shares_within_0.3_eV_of_the_conduction_band_bottom_percent": {"Ti 3d": 87, "O 2p": 9, "Ca 3d": 1, "the rest": 2}, "shares_of_the_highest_filled_state_percent": {"Ti 3d": 85, "O 2p": 12, "Ca 3d": 1, "the rest": 2}, "shares_of_the_lowest_empty_state_percent": {"Ti 3d": 87, "O 2p": 10, "the rest": 3}}, "ground_state": {"method": "r²SCAN+U", "program": "our DFT code", "energy_above_hull_meV_per_atom": 0, "magnetic_order": "antiferromagnetic"}, "notes_on_the_results": {"notes": ["The remaining notes are on the crystal's structure and ground state.", "Only estimates put some other structures of this formula higher, so one may still be lower. They rest on stored DFT results in our DFT code's r²SCAN+U+rVV10, shifted by a fit to the scale of our DFT code's r²SCAN+U. Only the shift depends on structures that a learned potential relaxed.", "The lowest calculated mixture of competing phases rests on the fitted energy of Ti, with which that metal's compounds are usually off by 0.1 eV for each of its atoms, and seldom by over 0.3. Alloys and other metal-rich compounds of Ti are left out in r²SCAN+U, and one of them might lower the mixture.", "The electrons with a U may settle in several states, and this is the lowest that a search found in this cell."]}, "run_times": {"this_property": ["Our DFT code, r²SCAN+U single point with density of states, 2 runs (28 atoms, 75 k-points, 660-point k-mesh for the density of states, spin-polarised): 62 s to 2.9 min each on 16 vCPUs (AMD EPYC).", "Of these, the runs added for the analysis of the shells used 46 vCPU-minutes.", "Of these, the runs added for the analysis of the band edges used 17 vCPU-minutes."]}}